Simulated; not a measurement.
{"material": "amorphous SiO₂/largely crystalline HfO₂ with an oxide layer of 75% Ce and 25% Ta", "family": "dipole layers between amorphous silica and largely crystalline hafnia", "design": {"dopant": "Ce", "codopant": "Ta", "share": 25}, "added_cations_1e14_per_cm2": {"Ce": 5.44, "Ta": 1.81}, "method": "Learned potentials made this structure. NEP89 quenched the two films, and PET-MAD relaxed them, and then, with every mass set to 25 u, melted the middle of the stack at 5000 K, held it at 3200 K for 4.5 ps, cooled it to 1400 K in 9 ps and then to 100 K, and relaxed it. r²SCAN at 500 eV (PAW, Γ point, dipole correction) then relaxed it for up to 12 steps, towards 0.12 eV/Å. Atoms tagged 0 stayed where the potentials put them, and those tagged 2 moved as one body. The undoped stacks' and crystalline oxides' values were calculated beforehand in the DFT code, with the same PAW files. A threshold shift is the vacuum step of a blank, which is the same stack with a layer of HfO₂, less this stack's.", "check_against_measurements": "This method missed its check: for six elements, differences between mean shifts were 0.32 V off, where 0.25 was allowed and predicting no change gives 0.44. That supports a large change's direction, and not its size. The other quantities are unchecked. No measured shift was compared for Ce.", "limits": "There is no silicon channel, gate metal or fixed charge, and the layer was put at the interface by hand. The potentials have no explicit long-range electrostatics. PET-MAD's energies favour large dipoles more than r²SCAN's do, so it probably exaggerates differences between layers. The slab's free faces can set its gap. The melt's height is fixed by an assumed volume for each oxide, which the added thickness mostly repeats.", "note": "This is one small glass. Its step scatters from glass to glass by 0.6 to 1.2 V, depending on the layer, so only the mean of many is a prediction. A state's shares are as the DFT code divides it among the atoms, and another division would give other shares.", "zero_of_the_shifts": "The blank only adds HfO₂ to HfO₂, which should shift nothing, yet its vacuum step lies 0.26 ± 0.05 V from that of the stack with no layer, for an unknown cause. So the zero of these shifts is unsure by about that much, and those from the blank were mostly more negative than the measured ones.", "threshold_shift_of_all_cells_V": {"mean": -0.373, "standard_error": 0.055, "cells": 120, "mean_from_the_stack_with_no_layer": -0.098}, "r2SCAN": {"vacuum_step_hafnia_less_silica_eV": -0.446, "slab_gap_eV": 1.047, "highest_filled_state_shares": {"Si": 0.0, "O": 0.96, "Hf": 0.04, "Ta": 0.0, "Ce": 0.0}, "lowest_empty_state_shares": {"Si": 0.0, "O": 0.03, "Hf": 0.0, "Ta": 0.0, "Ce": 0.97}, "threshold_shift_V": -1.063, "largest_force_left_eV_per_angstrom": 0.092, "dopants": {"Ce": {"effective_coordination_number": 5.79, "oxygen_bond_angstrom": 2.277, "share_of_its_oxygens_on_Si": 0.25, "share_of_its_oxygens_on_Hf": 0.78}, "Ta": {"effective_coordination_number": 5.64, "oxygen_bond_angstrom": 1.972, "share_of_its_oxygens_on_Si": 0.25, "share_of_its_oxygens_on_Hf": 0.58}}, "Si_O_Si_bridges": 41, "oxygens_on_one_Si": 14, "O_O_bonds": 0}, "structure_from_the_learned_potentials": {"cell_angstrom": [10.5, 10.5, 29.0], "elements": "Si O O O O O O Si O Si O O Si O Si Si O O O O O O O Si O Si Si Si O Si O O Si O Si O O O Si Si O O O O O O Si Si O O O O O O Si Si O O O O O Si Si O O O O Si O Si O Si O Hf Hf O Hf Hf Hf O O Hf Hf O O Hf Hf O Hf O O O O O O O Hf O Hf Hf O O O Hf O O O O O O Hf O O Hf O O O Hf O O O Hf O O O Hf O Hf O O O O O O O Hf Hf O Hf Hf O O O O O Ta O O Ce O O Ce O O O O O Ce O Ce O Ce O O Ce O O Ta O", "tags": "0001010101010001011001101010100111000001011010011110001100101100101111101222212122212212112121222111122122112211111112222221122111212121122121111111111111111111111111111", "positions_angstrom": [[4.192, 7.309, 6.131], [10.113, 2.678, 6.807], [5.676, 0.878, 5.009], [7.78, 5.384, 10.01], [7.445, 2.252, 6.515], [3.579, 1.194, 12.131], [2.158, 2.069, 6.286], [5.868, 8.637, 11.502], [2.629, 6.923, 5.904], [2.011, 1.084, 11.847], [1.363, 6.406, 8.232], [6.973, 7.437, 11.522], [7.486, 5.762, 8.466], [6.693, 7.176, 8.353], [5.198, 10.013, 5.828], [9.218, 0.224, 9.305], [8.448, 8.192, 6.265], [9.393, 6.222, 12.044], [7.043, 3.822, 14.757], [10.499, 6.681, 5.864], [5.989, 3.708, 5.142], [6.799, 9.974, 11.616], [3.066, 4.252, 10.498], [3.377, 1.341, 7.082], [0.197, 7.784, 10.385], [1.363, 6.176, 6.604], [1.541, 7.461, 9.475], [5.959, 2.256, 5.892], [2.607, 6.859, 10.55], [1.162, 3.162, 6.968], [6.44, 9.789, 6.85], [4.27, 5.693, 12.379], [1.631, 3.626, 10.11], [0.263, 0.186, 8.796], [8.837, 1.728, 7.112], [5.156, 6.067, 5.772], [8.263, 9.516, 8.668], [6.666, 4.734, 7.512], [5.213, 7.354, 8.97], [10.309, 7.774, 11.98], [4.788, 8.552, 5.225], [2.81, 6.434, 15.233], [4.886, 5.978, 9.774], [4.737, 2.256, 6.992], [9.177, 0.327, 10.896], [1.644, 3.34, 8.523], [6.424, 5.077, 5.918], [8.345, 10.24, 12.144], [4.808, 8.843, 12.701], [1.87, 10.308, 10.845], [1.019, 4.977, 13.286], [8.926, 6.031, 7.782], [8.643, 1.626, 8.72], [3.774, 10.405, 6.498], [10.388, 4.642, 12.217], [7.738, 6.028, 11.489], [4.245, 7.67, 7.729], [7.83, 5.786, 5.417], [5.151, 8.566, 10.047], [1.404, 4.589, 6.281], [1.946, 1.039, 16.916], [4.292, 2.804, 19.003], [8.938, 6.659, 6.272], [8.978, 0.225, 6.5], [2.055, 8.846, 8.793], [2.813, 1.052, 8.579], [1.411, 2.292, 10.967], [1.804, 10.394, 9.227], [1.141, 0.928, 13.206], [3.696, 5.682, 10.858], [10.086, 1.67, 18.791], [8.029, 9.513, 7.058], [2.614, 3.117, 18.853], [9.568, 1.41, 23.564], [4.32, 9.243, 22.463], [0.821, 7.804, 23.987], [6.069, 1.408, 23.564], [7.433, 8.419, 18.253], [9.568, 6.659, 23.563], [9.425, 3.46, 12.65], [2.57, 8.127, 22.17], [7.818, 9.246, 22.466], [2.569, 6.656, 23.56], [9.54, 4.575, 15.184], [0.816, 5.364, 23.929], [0.819, 3.993, 22.461], [9.566, 10.494, 19.826], [7.814, 5.366, 23.936], [8.225, 2.857, 18.764], [7.766, 1.263, 19.864], [7.82, 2.558, 23.99], [1.049, 7.793, 12.964], [6.069, 2.879, 22.175], [0.782, 9.431, 20.329], [7.82, 7.808, 23.991], [4.318, 7.805, 23.989], [7.817, 3.996, 22.464], [0.457, 2.42, 15.562], [9.922, 8.884, 16.258], [5.924, 0.189, 19.952], [6.109, 10.024, 18.064], [2.569, 2.876, 22.169], [4.317, 2.555, 23.988], [5.902, 3.098, 16.461], [7.814, 0.117, 23.939], [9.557, 0.157, 21.979], [0.793, 4.27, 20.381], [4.367, 2.122, 17.425], [0.821, 2.555, 23.988], [2.564, 0.152, 21.978], [2.538, 5.17, 19.658], [6.019, 6.361, 14.727], [7.996, 8.174, 16.296], [4.652, 6.324, 16.368], [4.381, 8.367, 15.752], [5.282, 2.976, 12.941], [5.993, 3.308, 18.652], [0.819, 9.243, 22.462], [9.568, 8.131, 22.175], [6.064, 0.156, 21.978], [0.816, 0.114, 23.931], [4.319, 3.994, 22.462], [2.565, 5.402, 21.977], [10.275, 6.95, 15.807], [7.994, 4.293, 20.249], [6.069, 6.656, 23.563], [6.063, 5.405, 21.977], [0.996, 2.784, 17.653], [7.829, 2.449, 16.831], [1.124, 6.694, 19.465], [4.319, 0.114, 23.934], [2.904, 9.103, 18.047], [6.07, 8.13, 22.175], [4.383, 9.326, 20.387], [9.556, 5.406, 21.978], [0.978, 5.456, 15.273], [9.762, 5.529, 19.783], [9.568, 2.881, 22.175], [2.569, 1.407, 23.561], [2.594, 8.38, 19.805], [4.318, 5.363, 23.933], [5.748, 7.323, 17.982], [4.5, 1.492, 19.906], [9.723, 4.203, 18.252], [9.854, 0.147, 15.315], [1.269, 0.631, 15.14], [8.026, 0.774, 13.326], [9.436, 9.358, 18.129], [8.884, 2.486, 14.593], [5.658, 1.292, 15.335], [8.212, 6.713, 19.04], [5.86, 5.614, 19.409], [3.23, 0.124, 14.662], [0.442, 4.605, 10.674], [1.353, 9.19, 15.536], [6.51, 5.121, 17.025], [4.311, 4.071, 20.273], [2.999, 8.274, 14.089], [1.491, 4.546, 16.904], [4.085, 10.364, 16.866], [3.982, 5.304, 17.992], [7.997, 5.9, 15.679], [4.568, 4.344, 15.311], [7.77, 9.294, 20.221], [5.221, 0.859, 13.365], [3.785, 6.746, 20.037], [9.162, 8.839, 12.454], [5.485, 4.682, 13.615], [7.08, 5.075, 12.542]]}, "structure_after_r2SCAN": {"cell_angstrom": [10.5, 10.5, 29.0], "elements": "Si O O O O O O Si O Si O O Si O Si Si O O O O O O O Si O Si Si Si O Si O O Si O Si O O O Si Si O O O O O O Si Si O O O O O O Si Si O O O O O Si Si O O O O Si O Si O Si O Hf Hf O Hf Hf Hf O O Hf Hf O O Hf Hf O Hf O O O O O O O Hf O Hf Hf O O O Hf O O O O O O Hf O O Hf O O O Hf O O O Hf O O O Hf O Hf O O O O O O O Hf Hf O Hf Hf O O O O O Ta O O Ce O O Ce O O O O O Ce O Ce O Ce O O Ce O O Ta O", "tags": "0001010101010001011001101010100111000001011010011110001100101100101111101222212122212212112121222111122122112211111112222221122111212121122121111111111111111111111111111", "positions_angstrom": [[4.192, 7.309, 6.131], [10.113, 2.678, 6.807], [5.676, 0.878, 5.009], [7.796, 5.338, 9.996], [7.445, 2.252, 6.515], [3.512, 1.199, 12.147], [2.158, 2.069, 6.286], [5.913, 8.605, 11.462], [2.629, 6.923, 5.904], [1.952, 1.081, 11.837], [1.363, 6.406, 8.232], [7.02, 7.412, 11.446], [7.486, 5.762, 8.466], [6.693, 7.176, 8.353], [5.198, 10.013, 5.828], [9.238, 0.221, 9.278], [8.448, 8.192, 6.265], [9.453, 6.213, 12.013], [7.092, 3.622, 14.522], [10.499, 6.681, 5.864], [5.989, 3.708, 5.142], [6.855, 9.936, 11.555], [3.093, 4.215, 10.445], [3.377, 1.341, 7.082], [0.198, 7.788, 10.317], [1.363, 6.176, 6.604], [1.566, 7.468, 9.452], [5.959, 2.256, 5.892], [2.627, 6.845, 10.52], [1.162, 3.162, 6.968], [6.44, 9.789, 6.85], [4.3, 5.635, 12.3], [1.637, 3.622, 10.101], [0.272, 0.181, 8.741], [8.837, 1.728, 7.112], [5.156, 6.067, 5.772], [8.263, 9.516, 8.668], [6.666, 4.734, 7.512], [5.213, 7.354, 8.97], [10.351, 7.746, 11.911], [4.788, 8.552, 5.225], [2.832, 6.225, 15.237], [4.899, 5.957, 9.728], [4.737, 2.256, 6.992], [9.24, 0.286, 10.871], [1.644, 3.34, 8.523], [6.424, 5.077, 5.918], [8.398, 10.181, 12.094], [4.864, 8.802, 12.659], [1.825, 10.31, 10.828], [1.054, 4.918, 13.328], [8.926, 6.031, 7.782], [8.643, 1.626, 8.72], [3.774, 10.405, 6.498], [10.453, 4.62, 12.222], [7.807, 6.019, 11.453], [4.245, 7.67, 7.729], [7.83, 5.786, 5.417], [5.155, 8.568, 10.031], [1.404, 4.589, 6.281], [1.962, 0.801, 16.935], [4.39, 2.568, 18.727], [8.938, 6.659, 6.272], [8.978, 0.225, 6.5], [2.085, 8.851, 8.781], [2.813, 1.052, 8.579], [1.374, 2.299, 10.955], [1.802, 10.392, 9.21], [1.093, 0.937, 13.196], [3.704, 5.65, 10.792], [10.123, 1.388, 18.644], [8.029, 9.513, 7.058], [2.71, 2.778, 18.714], [9.632, 1.084, 23.318], [4.384, 8.918, 22.217], [0.885, 7.479, 23.741], [6.133, 1.083, 23.318], [7.526, 8.12, 18.01], [9.632, 6.334, 23.316], [9.451, 3.454, 12.598], [2.634, 7.801, 21.924], [7.882, 8.921, 22.22], [2.633, 6.33, 23.314], [9.578, 4.389, 15.218], [0.879, 5.038, 23.683], [0.883, 3.667, 22.215], [9.629, 10.187, 19.616], [7.878, 5.04, 23.69], [8.25, 2.56, 18.574], [7.809, 0.948, 19.655], [7.884, 2.233, 23.744], [1.11, 7.751, 12.853], [6.133, 2.553, 21.928], [0.831, 9.132, 20.085], [7.884, 7.482, 23.744], [4.382, 7.479, 23.742], [7.881, 3.67, 22.218], [0.732, 2.457, 15.555], [9.958, 8.722, 16.01], [6.021, -0.162, 19.723], [6.199, 9.723, 17.806], [2.633, 2.551, 21.923], [4.381, 2.23, 23.742], [5.992, 2.958, 16.246], [7.878, -0.209, 23.692], [9.621, -0.169, 21.733], [0.844, 3.905, 20.069], [4.395, 2.015, 17.102], [0.885, 2.229, 23.742], [2.628, -0.174, 21.732], [2.566, 4.873, 19.288], [5.96, 6.237, 14.566], [8.056, 7.961, 16.015], [4.727, 6.133, 16.226], [4.409, 8.215, 15.626], [5.431, 2.879, 12.569], [6.116, 3.044, 18.407], [0.883, 8.917, 22.216], [9.631, 7.805, 21.929], [6.128, -0.17, 21.732], [0.879, -0.212, 23.685], [4.383, 3.668, 22.215], [2.629, 5.076, 21.731], [10.407, 6.779, 15.634], [8.023, 3.997, 20.039], [6.133, 6.331, 23.317], [6.127, 5.08, 21.73], [1.01, 2.602, 17.681], [7.911, 2.215, 16.593], [1.134, 6.415, 19.343], [4.383, -0.212, 23.688], [2.919, 8.834, 17.841], [6.134, 7.804, 21.929], [4.452, 9.001, 20.132], [9.62, 5.08, 21.731], [1.038, 5.181, 15.394], [9.827, 5.247, 19.582], [9.632, 2.555, 21.929], [2.633, 1.081, 23.315], [2.634, 8.081, 19.6], [4.382, 5.037, 23.687], [5.808, 7.059, 17.798], [4.616, 1.126, 19.427], [9.712, 3.899, 18.061], [9.959, 0.13, 15.302], [1.384, 0.56, 15.129], [8.109, 0.678, 13.298], [9.505, 9.078, 17.883], [8.999, 2.344, 14.525], [5.763, 1.145, 15.136], [8.256, 6.426, 18.849], [5.955, 5.332, 19.255], [3.273, 0.042, 14.636], [0.5, 4.646, 10.679], [1.391, 9.069, 15.348], [6.659, 4.939, 16.746], [4.405, 3.752, 20.029], [3.012, 8.104, 14.051], [1.558, 4.552, 17.227], [4.136, 10.207, 16.842], [4.198, 4.874, 17.746], [7.998, 5.762, 15.274], [4.616, 4.128, 15.056], [7.835, 8.972, 19.962], [5.237, 0.763, 13.235], [3.816, 6.429, 19.69], [9.197, 8.782, 12.434], [5.52, 4.495, 13.405], [7.21, 5.127, 12.59]]}, "run_times": ["melt and quench of 2 cells with the learned potential PET-MAD, 64 runs (169 atoms): 2,068 to 5,326 s each on 4 vCPUs (AMD EPYC, Intel Xeon).", "r²SCAN relaxation, 127 runs (169 atoms): 461 to 5,617 s each on 16 vCPUs (AMD EPYC, Intel Xeon).", "HSE06 single point, 4 runs (169 atoms): 771 to 1,297 s each on 16 vCPUs (AMD EPYC, Intel Xeon)."]}